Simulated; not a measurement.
{"formula": "Ti3GeN", "space_group": "Cmcm", "property": "surface energy and work function", "of": {"face": "(0 0 1)", "terminations": ["TiGe, with Ti at 1.63 Å beneath it as cut", "Ti, with N at 0.39 Å beneath it as cut"]}, "method": {"name": "r²SCAN on a slab", "program": "dft", "known_error": "In our r²SCAN tests, work functions were 0.2 eV too low on average and up to 0.7 (37 faces of 16 crystals), and five elements' mean surface energies within 21% of measurement; compounds' are untested."}, "notes": ["The surface stress is rough: in our test on one face of a metal, it went from 0.8 to 1.9 N/m with the mesh and the thickness.", "The cut breaks 30.2 Ti–Ti (2.92 to 3.26 Å), 18.1 Ti–Ge (2.63 to 2.71 Å) and 6.0 Ti–N (2.08 Å) bonds per nm², for the two new faces together.", "The slab's two sides differ, so its energy and stress are their means, and any pair of numbers is in the order of the terminations.", "The slab is bare and stoichiometric. A learned potential (PET-OMat) chose its cut and starting positions, from which r²SCAN relaxed it, with its middle held. A reconstruction may have been missed, and no other thickness was tried."], "structure": {"cell": {"a": 3.17, "b": 10.455, "c": 8.065}, "sites": [["Ti", "4c", 0, 0.049, 0.25], ["Ti", "8f", 0, 0.373, 0.0479], ["Ge", "4c", 0, 0.7459, 0.25], ["N", "4a", 0, 0, 0]], "relaxed_in": "r²SCAN", "starting_structure": "a calculated one, made by putting other elements into a structure from the Materials Project or the Crystallography Open Database and relaxing it with the learned potential PET-OMat", "slab": {"atoms": 20, "thickness_A": 16.1, "surface_cell": {"a": 3.17, "b": 5.46, "gamma": 73.1}}}, "values": {"mean_surface_energy_J_per_m2": 2.32, "work_function_eV": [4.06, 3.55], "mean_tensile_surface_stress_averaged_over_directions_N_per_m": 3.4, "outer_atoms_move_out_from_slab_middle_A": [{"Ti": -0.11, "Ge": 0.13}, {"Ti": -0.11}]}, "ground_state": {"method": "r²SCAN", "program": "dft", "energy_above_hull_meV_per_atom": 0, "magnetic_order": "none"}, "run_times": {"this_property": ["The learned potential PET-OMat, first guess at the structure, which DFT may not use (10 atoms): 10 s on 4 vCPUs (Intel Xeon).", "The learned potential PET-OMat, screening and relaxations of candidate slabs, 3 runs (at most 112 atoms): from 33 s (1 face) to 3.1 min (14 faces) on 16 vCPUs, summing to 4.4 min.", "r²SCAN relaxation in a fixed cell (50 atoms, 30 k-points, cell with vacuum, 5 steps): 4 s on one H100 GPU.", "r²SCAN single point (50 atoms, 56 k-points, cell with vacuum): 41 s on 16 vCPUs (AMD EPYC).", "r²SCAN single point (10 atoms, 1,568 k-points): 38 s on 4 vCPUs (AMD EPYC 9R45).", "r²SCAN relaxation in a fixed cell, 2 runs (cell with vacuum): 30 s (30 atoms, 60 k-points, 4 steps) and 82 s (20 atoms, 84 k-points, 5 steps) on 16 vCPUs (Intel Xeon).", "r²SCAN single point, 3 runs: from 33 s (30 atoms, 126 k-points, cell with vacuum) to 1.9 min (20 atoms, 180 k-points, cell with vacuum) on 16 vCPUs (Intel Xeon), summing to 3.0 min.", "r²SCAN single point (10 atoms, 1,638 k-points): 67 s on 4 vCPUs (Intel Xeon 6975P-C).", "Together these used 2.8 vCPU-hours and 4 s of an H100.", "These runs were for 3 cuts of its faces together."]}}